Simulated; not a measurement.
{"step": "SiClF3* → SiClF2* + F*", "face": "Ti₅Si₃(0001)", "about": "Part of a network of reactions for the thermal atomic layer deposition of Ti5Si3 on itself. The slab was cut from the crystal at rev-vdW-DF2's lattice (a = 7.444, c = 5.105 Å), and is 7.7 Å thick, with its lowest 53% of atoms held and Si and Ti outermost. In rev-vdW-DF2 it had the lowest surface energy of 13 endings of 3 low-index faces that aren't polar, each in its smallest cell, at chemical potentials midway between those of the film's equilibria with its two neighbouring solids. It's a magnet in rev-vdW-DF2, with up to 0.3 μB on an atom, and the learned potentials that proposed its structures take no spin. In rev-vdW-DF2's tests of this slab with Cl, CO and an adatom, a finer k-mesh than the energies' moved an energy of adsorption by up to 0.005 eV (0.2%), and more held layers by 0.08 eV (3.8%), where the percentages are of those energies' mean size. The moments lie in the slab's held underside, and the calculated crystal has none. They vary by a few μB a cell with the method and the k-mesh, at little cost in energy. r²SCAN+rVV10 would make the clean slab a stronger magnet, and 10 meV an atom lower than without spin, but that state isn't used.", "method": "Plane-wave PAW DFT in our DFT code. rev-vdW-DF2 made the structures and vibrations, from starts that learned potentials proposed, and r²SCAN+rVV10, optB88-vdW and RPBE are single points on those structures. optB88-vdW is close kin to rev-vdW-DF2, so their agreement shows little, and RPBE has no dispersion, so it binds large fragments too weakly. A star marks what is adsorbed. Each fragment is alone in its cell on a clean face, where a film that grows is crowded and rough. Energies are electronic, with no zero-point energy unless they say so. The slab is Ti54Si36, with its lowest 48 atoms held, in a cell of 1.44 nm² by 25 Å, with a dipole correction. Its k-mesh is 2×2 shifted for structures and 3×3 shifted for energies, which are extrapolated from a Gaussian smearing of 0.2 eV. Each energy had a search for lower electronic states. rev-vdW-DF2's also tested for a magnet, and the other methods have spin only where it found one. Wavenumbers are with the slab held still, so by the reduced mass the stretch of a bond to one of its atoms is too low, by up to about half where that atom is much the lighter. Reactants and products are each at their lowest found, and apart, from runs that aren't among those timed here. For a metal complex that any cycle doses, a whole silane, H2, O2, O3 and N2O, that is only among the forms in which it lands from the gas. Free molecules and solids were relaxed in rev-vdW-DF2 too, in cells and meshes of their own, and each method has one cutoff for them and the slab. Atoms count as bonded within 1.22 times the sum of their covalent radii plus 0.1 Å, and hollows of different stacking aren't told apart.", "search": "The learned potential PET-MAD began 18 scans and 40 guesses with the bonds half made, and refined the lowest, which it also tried at 24 other places. Another learned potential climbed from 32 copies of the lowest tops. DFT tried 1 of the lowest paths, and a lower one may exist. Moves between sites and conformers are taken to be faster than the step. One calculator jumped between all these structures, which is the likely cause of any warning on its trajectory's energy.", "known_errors": ["Against 15 barriers of small molecules on Ru, Rh, Ir and NiAl, derived from measurements (three are those of functionals that match molecular beams, one of them RPBE), the mean absolute error was 0.41 eV (46% of the mean size) in rev-vdW-DF2, 0.50 (55%) in r²SCAN+rVV10, 0.35 (39%) in optB88-vdW and 0.16 (18%) in RPBE. On average rev-vdW-DF2 put the 7 from the gas 0.56 eV (77%) too low, the 5 splittings on the surface 0.29 eV (31%) too low and the 3 recombinations 0.28 eV (22%) too high. In rev-vdW-DF2, 29 differences between them of over 0.2 eV (0.87 on average) were 58% off, and 86% had the right sign. So rev-vdW-DF2 missed our pass mark (0.2 eV and 25%, with differences under 50% off and 85% right in sign). RPBE met it. Trends between faces are barely tested. No measured case had a halogen, a precursor or a large ligand, or was on Mo or a silicide.", "A random 162 steps were searched again on PET-MAD alone, about three times as hard and from another seed. In rev-vdW-DF2 its top was over 0.1 eV lower (about 14% of a typical barrier) in 24, and that much higher in 11. Only 10 of the lower ones were converged saddles that lead to the products, and those were at most 0.5 eV lower.", "As a test of the program alone, VASP made r²SCAN+rVV10 single points on the same structures for 1099 steps of smaller fragments without spin. Its barriers differed from our DFT code's by a mean 0.004 eV (0.6% of their mean size), and by at most 0.03."], "outcome": "The top is a saddle that was converged on DFT's forces, with a negative curvature along its mode. DFT relaxations from its two sides gave the structures before and after it. Those could stop at 0.05 eV/Å, so either may be a shelf and no true minimum.", "top_above_the_reactants_eV": {"rev-vdW-DF2": 0.12, "r²SCAN+rVV10": 0.19, "optB88-vdW": 0.11, "RPBE": 0.09, "range": "0.10 eV, 78% of their mean size (0.08 eV without RPBE)"}, "top_above_the_free_molecule_eV": {"rev-vdW-DF2": -1.73, "r²SCAN+rVV10": -1.8, "optB88-vdW": -1.75, "RPBE": -0.71, "range": "1.09 eV, 73% of their mean size (0.07 eV without RPBE)", "signs": "agree"}, "reaction_energy_eV": {"rev-vdW-DF2": -1.43, "r²SCAN+rVV10": -1.42, "optB88-vdW": -1.42, "RPBE": -1.3, "range": "0.13 eV, 9% of their mean size (0.01 eV without RPBE)", "signs": "agree"}, "rates": {"about": "By transition-state theory, at kT/h over the highest in free energy of the top and the two sides, with no tunnelling, diffusion or count of equivalent paths. Where two fragments meet, a constant is per site, and is to be multiplied by both coverages. The adsorbate's atoms vibrate harmonically on a rigid slab, with imaginary modes and those under 50 cm⁻¹ raised to that, which understates the entropy of what is loosely bound.", "°C": [200, 300, 400], "forward": {"rev-vdW-DF2_zero_point_change_to_the_top_eV": -0.02, "rev-vdW-DF2_prefactor_over_the_top_at_300_°C_per_s": "7.1e+12", "log10_rate_constant_per_s": {"rev-vdW-DF2": [11.8, 12.0, 12.1], "r²SCAN+rVV10": [11.0, 11.3, 11.6], "optB88-vdW": [11.8, 12.0, 12.2], "RPBE": [12.1, 12.3, 12.4], "range": [1.1, 1.0, 0.8], "range_without_RPBE": [0.8, 0.7, 0.6]}}, "backward": {"rev-vdW-DF2_zero_point_change_to_the_top_eV": -0.01, "rev-vdW-DF2_prefactor_over_the_top_at_300_°C_per_s": "3.5e+12", "log10_rate_constant_per_s": {"rev-vdW-DF2": [-4.0, -1.1, 1.0], "r²SCAN+rVV10": [-4.6, -1.6, 0.5], "optB88-vdW": [-3.7, -0.8, 1.2], "RPBE": [-2.2, 0.4, 2.2], "range": [2.4, 2.0, 1.7], "range_without_RPBE": [0.9, 0.8, 0.7]}}, "from_the_gas": {"about": "Of an ideal gas that is trapped at every collision, and then either leaves or takes this step, on 15 sites a nm².", "collisions_per_site_and_s_at_10_Pa": [7400.0, 6700.0, 6200.0], "log10_chance_per_collision": {"rev-vdW-DF2": [0.0, 0.0, 0.0], "r²SCAN+rVV10": [0.0, 0.0, 0.0], "optB88-vdW": [0.0, 0.0, 0.0], "RPBE": [0.0, 0.0, 0.0], "range": [0.0, 0.0, 0.0], "range_without_RPBE": [0.0, 0.0, 0.0]}}}, "in_rev-vdW-DF2": {"apart": {"SiClF3*": "F to 1 Ti (×2); Si to 3 Ti; Cl to 1 Ti", "F*": "F to 3 Ti", "SiClF2*": "Si to 3 Ti; F to 1 Ti; Cl to 1 Ti"}, "along_the_path": {"before": {"eV_against_the_top_on_the_structures_mesh": -0.12, "parting_Si2–F3_Å": 1.79, "bonded": "F to 1 Ti (×2); Si to 3 Ti; Cl to 1 Ti"}, "top": {"eV_against_the_top_on_the_structures_mesh": 0.0, "parting_Si2–F3_Å": 2.28, "bonded": "F to 1 Ti (×2); Si to 3 Ti; Cl to 1 Ti"}, "after": {"eV_against_the_top_on_the_structures_mesh": -0.05, "parting_Si2–F3_Å": 2.74, "bonded": "F to 1 Ti (×2); Si to 3 Ti; Cl to 1 Ti"}}, "at_the_top": {"bonds_to_the_slab_Å": {"F1–Ti(s)": [2.15], "Si2–Ti(s)": [2.64, 2.69, 2.92], "F3–Ti(s)": [1.87], "Cl5–Ti(s)": [2.57]}, "own_bonds_Å": {"F1–Si2": 1.72, "Si2–F3": 2.28, "Si2–F4": 1.6, "Si2–Cl5": 2.19}, "bader_charge_e": -1.33, "bader_charges_e": {"F1": -0.85, "Si2": 1.76, "F3": -0.69, "F4": -0.83, "Cl5": -0.71}, "work_function_eV": {"clean": 4.54, "with_it": 5.02}, "d_band_centre_of_the_bonded_atoms_when_clean_eV": 0.95, "moment_of_the_cell_μB": {"clean": 2.07, "with_it": 2.85}, "largest_move_of_a_slab_atom_Å": 0.26, "wavenumbers_cm-1": "78i 77 87 109 127 168 169 193 249 265 384 409 503 590 863", "structure_Å": "F1 0.00 0.00 2.00; Si2 -1.18 -1.25 1.98; F3 -1.75 -3.46 1.87; F4 -0.77 -1.80 3.42; Cl5 -3.03 -0.22 2.52; Ti(s) 0.13 -0.31 -0.12; Ti(s) -1.49 -3.11 0.06; Ti(s) -3.08 -0.32 -0.04"}}, "doubts": ["Some of these results are doubtful; see the notes after them."], "notes_on_the_results": {"doubts": ["SiClF3* has no spin in r²SCAN+rVV10, which would make the slab a stronger magnet. Its energy includes rev-vdW-DF2's change with spin less the clean slab's, of -0.02 eV.", "SiClF3* had the program's warning on its electronic state: unconfirmed state.", "F* has no spin in r²SCAN+rVV10, which would make the slab a stronger magnet. Its energy includes rev-vdW-DF2's change with spin less the clean slab's, of -0.04 eV.", "F* had the program's warning on its electronic state: changed order, unconfirmed state.", "SiClF2* has no spin in r²SCAN+rVV10, which would make the slab a stronger magnet. Its energy includes rev-vdW-DF2's change with spin less the clean slab's, of -0.01 eV.", "SiClF2* had the program's warning on its electronic state: unconfirmed state.", "The top has no spin in r²SCAN+rVV10, which would make the slab a stronger magnet. Its energy includes rev-vdW-DF2's change with spin less the clean slab's, of -0.02 eV.", "The top had the program's warning on its electronic state: unconfirmed state."]}, "run_times": ["a search for a fragment's poses with the learned potential PET-MAD (95 atoms): 1,122 s on 16 vCPUs (AMD EPYC).", "a search for a step's saddles with the learned potential PET-MAD (95 atoms): 550 s on 16 vCPUs (Intel Xeon).", "rev-vdW-DF2 search for a saddle and its ends in our DFT code, with the learned potential PET-MAD choosing the steps (95 atoms): 999 s on 16 vCPUs (AMD EPYC).", "rev-vdW-DF2 relaxation of a slab in our DFT code (90 atoms): 360 s on 16 vCPUs (AMD EPYC).", "rev-vdW-DF2 single point on a slab in our DFT code, with a search for lower electronic states, 5 runs (90 to 95 atoms): 38 to 9,352 s each on 16 vCPUs (AMD EPYC, Intel Xeon).", "r²SCAN+rVV10 single point on a slab in our DFT code, with a search for lower electronic states, 2 runs (90 to 95 atoms): 187 to 334 s each on 16 vCPUs (AMD EPYC, Intel Xeon).", "optB88-vdW single point on a slab in our DFT code, with a search for lower electronic states, 2 runs (90 to 95 atoms): 889 to 1,178 s each on 16 vCPUs (AMD EPYC).", "RPBE single point on a slab in our DFT code, with a search for lower electronic states, 2 runs (90 to 95 atoms): 1,175 to 2,315 s each on 16 vCPUs (AMD EPYC, Intel Xeon).", "searches for saddles and their ends with a learned potential, and not DFT (95 atoms): 25 s on one shared H100.", "rev-vdW-DF2 force constants of an adsorbate by finite differences in our DFT code (95 atoms): 2,999 s on 16 vCPUs (Intel Xeon)."]}